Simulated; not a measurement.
{"formula": "Sb2AsS2", "space_group": "C2/m", "property": "Raman spectrum", "method": {"name": "harmonic modes at Γ, from force constants by displacements in r²SCAN+rVV10, and Born charges and Raman tensors by perturbation theory in r²SCAN, with Placzek's formula for a powder's areas at 532 nm and 300 K, off resonance", "program": "The DFT code, with our own scripts for the modes, their symmetries and their areas", "known_error": "In our tests on 40 insulators, half of 110 measured Raman lines were met within 1.4%, and nine in ten within 7%."}, "notes": ["Strongest means of largest area. Widths aren't calculated, and a narrow line may stand taller.", "Only a few kinds of bond are examined in naming a mode's motion, so it may also stretch others.", "Wavevectors q are in the reciprocal axes of the conventional cell.", "The values leave out spin–orbit coupling."], "caution": "Some of these results are doubtful; see the notes after them.", "values": {"lines_allowed_by_symmetry": 15, "strongest_line_cm-1": null, "strongest_line_percent_of_area": null, "strongest_line_efficiency_1e-9_per_cm_per_sr": null, "total_efficiency_1e-9_per_cm_per_sr": null, "lines": [{"frequency_cm-1": 29, "symmetry": "Bg", "area_percent_of_strongest": null, "kinetic_energy_and_motion": "Sb 98%"}, {"frequency_cm-1": 50, "symmetry": "Ag", "area_percent_of_strongest": null, "kinetic_energy_and_motion": "Sb 79%, S 15%"}, {"frequency_cm-1": 64, "symmetry": "Bg", "area_percent_of_strongest": null, "kinetic_energy_and_motion": "Sb 71%, As 28%"}, {"frequency_cm-1": 95, "symmetry": "Ag", "area_percent_of_strongest": null, "kinetic_energy_and_motion": "Sb 71%, As 23%"}, {"frequency_cm-1": 101, "symmetry": "Ag", "area_percent_of_strongest": null, "kinetic_energy_and_motion": "Sb 85%"}, {"frequency_cm-1": 124, "symmetry": "Ag", "area_percent_of_strongest": null, "kinetic_energy_and_motion": "Sb 83%, S 16%"}, {"frequency_cm-1": 178, "symmetry": "Bg", "area_percent_of_strongest": null, "kinetic_energy_and_motion": "S 98%; stretches Sb–S"}, {"frequency_cm-1": 189, "symmetry": "Ag", "area_percent_of_strongest": null, "kinetic_energy_and_motion": "S 94%; stretches Sb–S"}, {"frequency_cm-1": 196, "symmetry": "Bg", "area_percent_of_strongest": null, "kinetic_energy_and_motion": "As 62%, Sb 24%"}, {"frequency_cm-1": 208, "symmetry": "Bg", "area_percent_of_strongest": null, "kinetic_energy_and_motion": "S 85%; stretches Sb–S"}, {"frequency_cm-1": 210, "symmetry": "Ag", "area_percent_of_strongest": null, "kinetic_energy_and_motion": "As 69%, Sb 31%"}, {"frequency_cm-1": 232, "symmetry": "Ag", "area_percent_of_strongest": null, "kinetic_energy_and_motion": "S 68%, Sb 17%, As 15%; stretches Sb–S"}, {"frequency_cm-1": 261, "symmetry": "Ag", "area_percent_of_strongest": null, "kinetic_energy_and_motion": "As 82%; stretches As–As"}, {"frequency_cm-1": 305, "symmetry": "Ag", "area_percent_of_strongest": null, "kinetic_energy_and_motion": "S 88%; stretches Sb–S"}, {"frequency_cm-1": 327, "symmetry": "Ag", "area_percent_of_strongest": null, "kinetic_energy_and_motion": "S 89%; stretches Sb–S"}], "optical_modes_by_where_symmetry_allows_them": {"Raman": "10Ag + 5Bg", "infrared": "4Au + 8Bu"}, "mean_electronic_permittivity": 14.55}, "structure": {"cell": {"a": 10.886, "b": 3.95, "c": 12.748, "beta": 116.45}, "sites": [["Sb", "4i", 0.0499, 0, 0.3301], ["Sb", "4i", 0.1909, 0, 0.1011], ["As", "4i", 0.3949, 0, 0.5117], ["S", "4i", 0.2037, 0, 0.737], ["S", "4i", 0.3996, 0, 0.0748]], "relaxed_in": "r²SCAN+rVV10", "starting_structure": "a measured one from the Crystallography Open Database"}, "ground_state": {"method": "r²SCAN+rVV10", "program": "dft", "energy_above_hull_meV_per_atom": 0, "magnetic_order": "none"}, "notes_on_the_results": {"notes": ["In r²SCAN+rVV10 the least direct gap is only 0.56 eV, under our limit of 0.7 eV, below which a response of third order depends strongly on the gap, and may not be converged. So the lines' areas are unsettled, and nothing that rests on them counts as a value.", "Its lines under 50 cm⁻¹ aren't counted among the strongest, in the shares or in the efficiencies. They lie close to the laser's own line, and their areas go nearly as the inverse square of an unsure frequency. As calculated, and in percent of the strongest line above 50 cm⁻¹, the area is 5 at 29 cm⁻¹.", "By the unsettled areas, the line of largest area above 50 cm⁻¹, at 327 cm⁻¹ and of symmetry Ag, has an efficiency of 54568 × 10⁻⁹ per cm and steradian, and 35% of the area of all the lines above 50 cm⁻¹. Together, they have 156712 × 10⁻⁹ per cm and steradian.", "In the vibration at 327 cm⁻¹, with the largest move of an atom taken as 0.1 Å, the first-order changes of length include −0.01 to +0.12 Å for Sb–S (2.44 to 2.82 Å long, and changing most at 2.44).", "With a least direct gap of only 0.56 eV in r²SCAN+rVV10, the Raman strengths are rough, and in our test a gap of 1.2 eV gave ZnO the wrong strongest line. They grow fast as a gap narrows, so any error in the gap shows in them, and a laser of 2.33 eV that is near the real gap, or above it, gives other strengths, by resonance.", "Its harmonic spectrum, by frozen waves, has a mode of 20i cm⁻¹ at q = (1/2, 1/2, 1/2), so the crystal may distort at 0 K, and all of this is for the undistorted structure.", "The remaining notes are on the crystal's structure and ground state.", "In r²SCAN+rVV10, a gap as narrow as this crystal's is often half the real one, or less."]}, "run_times": {"this_property": ["r²SCAN+rVV10 finite-difference Γ-point phonons with their ground state, 2 runs (10 atoms): 2.3 min (180 k-points) and 7.1 min (735 k-points) on 16 vCPUs (AMD EPYC).", "r²SCAN DFPT permittivity and Born charges with their ground state (10 atoms, 180 k-points, further k-points of its own for the field's response): 3.1 min on 16 vCPUs (AMD EPYC).", "r²SCAN DFPT Raman tensors and χ⁽²⁾ with their ground state (10 atoms, 72 k-points, 484-point k-mesh for the density and further k-points of its own for the field's response): 11 min on 16 vCPUs (AMD EPYC).", "Together these used 6.4 vCPU-hours."]}}